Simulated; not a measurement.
{"material": "amorphous SiO₂/largely crystalline HfO₂ with an oxide layer of 75% Tb and 25% Mg", "family": "dipole layers between amorphous silica and largely crystalline hafnia", "design": {"dopant": "Tb", "codopant": "Mg", "share": 25}, "added_cations_1e14_per_cm2": {"Mg": 1.81, "Tb": 5.44}, "method": "Learned potentials made this structure. NEP89 quenched the two films, and PET-MAD relaxed them, and then, with every mass set to 25 u, melted the middle of the stack at 5000 K, held it at 3200 K for 4.5 ps, cooled it to 1400 K in 9 ps and then to 100 K, and relaxed it. r²SCAN in our DFT code at 500 eV (PAW, Γ point, dipole correction) then relaxed it for up to 12 steps, towards 0.12 eV/Å. Atoms tagged 0 stayed where the potentials put them, and those tagged 2 moved as one body. The undoped stacks' and crystalline oxides' values were calculated beforehand in our DFT code, with the same PAW files. A threshold shift is the vacuum step of a blank, which is the same stack with a layer of HfO₂, less this stack's. The learned potential is poor for open 4f shells, so it melted Y in place of Tb, and only the DFT relaxation tells the two apart. There Tb is trivalent, with its 4f electrons held in the core, so their levels are left out of the gap.", "check_against_measurements": "This method missed its check: for six elements, differences between mean shifts were 0.32 V off, where 0.25 was allowed and predicting no change gives 0.44. That supports a large change's direction, and not its size. The other quantities are unchecked. No measured shift was compared for Tb.", "limits": "There is no silicon channel, gate metal or fixed charge, and the layer was put at the interface by hand. The potentials have no explicit long-range electrostatics. PET-MAD's energies favour large dipoles more than r²SCAN's do, so it probably exaggerates differences between layers. The slab's free faces can set its gap. The melt's height is fixed by an assumed volume for each oxide, which the added thickness mostly repeats.", "note": "This is one small glass. Its step scatters from glass to glass by 0.6 to 1.2 V, depending on the layer, so only the mean of many is a prediction. A state's shares are as our DFT code divides it among the atoms, and another division would give other shares.", "caution": "Some of these results are doubtful; see the notes after them.", "zero_of_the_shifts": "The blank only adds HfO₂ to HfO₂, which should shift nothing, yet its vacuum step lies 0.26 ± 0.05 V from that of the stack with no layer, for an unknown cause. So the zero of these shifts is unsure by about that much, and those from the blank were mostly more negative than the measured ones.", "threshold_shift_of_all_cells_V": {"mean": -0.389, "standard_error": 0.071, "cells": 128, "mean_from_the_stack_with_no_layer": -0.124}, "r2SCAN": {"vacuum_step_hafnia_less_silica_eV": -1.569, "slab_gap_eV": 3.575, "highest_filled_state_shares": {"Si": 0.04, "O": 0.94, "Hf": 0.01, "Mg": 0.0, "Tb": 0.01}, "lowest_empty_state_shares": {"Si": 0.0, "O": 0.49, "Hf": 0.46, "Mg": 0.02, "Tb": 0.03}, "threshold_shift_V": -0.452, "largest_force_left_eV_per_angstrom": 0.106, "dopants": {"Mg": {"effective_coordination_number": 4.01, "oxygen_bond_angstrom": 1.985, "share_of_its_oxygens_on_Si": 0.5, "share_of_its_oxygens_on_Hf": 0.62}, "Tb": {"effective_coordination_number": 4.98, "oxygen_bond_angstrom": 2.273, "share_of_its_oxygens_on_Si": 0.44, "share_of_its_oxygens_on_Hf": 0.63}}, "Si_O_Si_bridges": 42, "oxygens_on_one_Si": 12, "O_O_bonds": 0}, "structure_from_the_learned_potentials": {"cell_angstrom": [10.5, 10.5, 29.0], "elements": "Si O O Si O O Si O O O O O O O O O O O Si Si O Si O O O O Si Si O O Si O O Si Si O Si O Si Si O O O O Si Si O O O O O O O Si Si O O O Si Si Si O O Si O O O Si O O O Si O Hf Hf O Hf O O O Hf O O Hf O O O O O O Hf Hf Hf O O O O Hf O Hf Hf O O Hf Hf O O Hf O Hf Hf O Hf O Hf O Hf O O O O O Hf O O Hf O O O Hf O O O O O O O O O O O Hf O Hf Mg O Tb O O Tb O O Mg O O O O O Tb Tb Tb Tb O", "tags": "1101100101110010011011110110010001000101000001111001001000110110100010101112221221122122211212112222111212211222211211112211221211212112212211121111111111111111111", "positions_angstrom": [[4.08, 9.578, 11.548], [3.255, 6.412, 10.042], [6.627, 9.704, 5.497], [8.29, 2.87, 16.104], [5.744, 5.866, 11.207], [6.718, 4.893, 7.691], [4.509, 2.993, 8.404], [5.852, 3.004, 9.276], [7.6, 8.615, 7.788], [0.356, 0.64, 12.77], [7.76, 4.511, 10.301], [6.957, 0.028, 9.976], [5.556, 5.339, 5.353], [1.045, 4.351, 6.014], [3.952, 9.779, 9.95], [8.348, 3.036, 8.354], [1.243, 9.675, 5.628], [6.365, 8.034, 10.064], [0.28, 6.83, 11.912], [0.204, 8.68, 6.404], [4.412, 8.048, 11.932], [6.672, 0.628, 11.516], [2.627, 10.128, 12.174], [0.551, 7.608, 10.504], [4.457, 6.346, 7.473], [9.457, 3.971, 16.419], [2.687, 5.378, 11.188], [7.862, 9.688, 6.573], [9.864, 2.401, 6.317], [9.966, 3.069, 10.646], [4.021, 10.445, 8.513], [7.293, 3.114, 5.906], [2.915, 6.08, 5.38], [0.959, 3.096, 9.996], [3.371, 5.82, 8.536], [4.822, 3.277, 6.824], [7.117, 3.914, 8.934], [7.96, 0.288, 12.493], [1.555, 5.878, 6.27], [9.014, 4.21, 11.327], [3.652, 4.265, 8.953], [3.831, 10.454, 5.393], [1.917, 5.953, 7.851], [3.85, 1.557, 8.603], [6.113, 4.17, 6.352], [1.324, 0.489, 11.49], [6.353, 2.16, 11.613], [10.271, 7.642, 13.22], [5.319, 10.412, 12.123], [1.891, 1.73, 6.246], [5.171, 9.845, 7.532], [1.547, 4.505, 10.459], [8.015, 0.734, 7.062], [0.844, 2.901, 6.75], [5.922, 7.396, 11.521], [9.223, 9.119, 5.896], [2.683, 10.059, 7.678], [0.941, 3.118, 8.364], [0.004, 8.858, 9.62], [7.414, 9.04, 9.408], [2.395, 0.167, 6.191], [1.801, 6.266, 12.312], [6.994, 7.806, 12.653], [8.362, 2.306, 6.883], [0.704, 10.158, 10.258], [4.749, 7.971, 5.474], [0.517, 7.113, 6.012], [4.431, 6.442, 5.859], [8.929, 8.862, 9.963], [0.293, 8.938, 8.011], [1.759, 1.88, 10.744], [5.069, 9.499, 5.933], [2.186, 0.441, 19.233], [0.792, 2.059, 19.339], [0.777, 2.727, 16.132], [3.728, 9.169, 21.827], [4.845, 7.42, 22.116], [6.21, 0.417, 23.588], [7.638, 4.095, 19.671], [3.726, 5.674, 21.828], [4.843, 0.419, 22.113], [4.982, 7.121, 16.223], [10.391, 1.476, 17.613], [7.509, 9.163, 23.217], [3.728, 2.171, 21.826], [4.933, 8.998, 17.919], [8.978, 5.666, 21.828], [6.254, 2.163, 21.63], [8.653, 0.413, 23.639], [10.466, 6.168, 17.768], [8.974, 0.054, 16.834], [2.26, 9.167, 23.221], [6.358, 5.515, 19.535], [3.404, 3.921, 23.64], [7.768, 1.9, 17.33], [4.883, 3.956, 19.902], [8.653, 3.912, 23.638], [4.843, 3.922, 22.114], [8.658, 7.415, 23.645], [7.505, 2.162, 23.214], [6.168, 8.99, 19.569], [10.044, 9.162, 17.959], [5.151, 7.334, 20.064], [2.257, 2.169, 23.216], [6.65, 8.198, 16.722], [0.961, 3.92, 23.59], [8.98, 9.163, 21.827], [3.802, 0.228, 18.093], [9.189, 1.788, 15.201], [10.097, 7.415, 22.119], [10.093, 3.914, 22.114], [1.008, 9.158, 21.637], [7.508, 5.664, 23.217], [2.009, 7.063, 15.572], [0.815, 9.286, 19.489], [3.409, 7.422, 23.647], [3.866, 3.939, 17.885], [10.34, 7.436, 20.035], [1.986, 2.97, 17.829], [10.206, 0.48, 20.055], [6.256, 9.161, 21.633], [6.216, 7.415, 23.59], [6.051, 5.258, 15.728], [2.807, 5.63, 18.339], [6.211, 3.918, 23.588], [2.257, 5.67, 23.22], [4.001, 4.42, 15.993], [1.004, 2.163, 21.632], [0.296, 3.977, 19.846], [3.155, 7.639, 17.09], [6.255, 5.665, 21.632], [2.86, 9.616, 16.575], [1.006, 5.663, 21.634], [7.066, 3.583, 15.351], [9.77, 5.607, 11.61], [3.404, 0.421, 23.638], [8.977, 2.162, 21.824], [7.485, 9.701, 18.176], [0.966, 7.414, 23.595], [0.962, 0.419, 23.589], [7.255, 7.236, 18.62], [1.08, 5.817, 19.365], [5.786, 4.81, 17.732], [10.094, 0.414, 22.115], [9.144, 1.761, 13.132], [1.177, 4.408, 15.034], [3.061, 5.38, 14.236], [8.445, 3.604, 12.694], [7.434, 9.571, 15.583], [5.949, 4.124, 12.279], [7.698, 6.657, 15.907], [10.013, 9.667, 15.312], [9.173, 7.462, 18.452], [5.293, 5.383, 13.967], [2.2, 8.019, 18.852], [3.582, 4.484, 12.174], [5.143, 0.269, 19.846], [1.768, 1.405, 15.193], [1.484, 9.939, 14.615], [6.508, 2.331, 19.246], [8.438, 8.974, 13.627], [10.297, 5.956, 15.649], [4.645, 1.983, 17.821]]}, "structure_after_r2SCAN": {"cell_angstrom": [10.5, 10.5, 29.0], "elements": "Si O O Si O O Si O O O O O O O O O O O Si Si O Si O O O O Si Si O O Si O O Si Si O Si O Si Si O O O O Si Si O O O O O O O Si Si O O O Si Si Si O O Si O O O Si O O O Si O Hf Hf O Hf O O O Hf O O Hf O O O O O O Hf Hf Hf O O O O Hf O Hf Hf O O Hf Hf O O Hf O Hf Hf O Hf O Hf O Hf O O O O O Hf O O Hf O O O Hf O O O O O O O O O O O Hf O Hf Mg O Tb O O Tb O O Mg O O O O O Tb Tb Tb Tb O", "tags": "1101100101110010011011110110010001000101000001111001001000110110100010101112221221122122211212112222111212211222211211112211221211212112212211121111111111111111111", "positions_angstrom": [[4.102, 9.576, 11.528], [3.273, 6.462, 10.014], [6.627, 9.704, 5.497], [8.317, 3.362, 15.674], [5.822, 5.88, 11.087], [6.718, 4.893, 7.691], [4.509, 2.993, 8.404], [5.862, 2.997, 9.256], [7.6, 8.615, 7.788], [0.38, 0.715, 12.633], [7.808, 4.559, 10.24], [6.859, 0.128, 9.878], [5.556, 5.339, 5.353], [1.045, 4.351, 6.014], [3.934, 9.754, 9.936], [8.348, 3.036, 8.354], [1.243, 9.675, 5.628], [6.322, 8.122, 10.022], [0.26, 6.896, 11.842], [0.204, 8.68, 6.404], [4.428, 8.044, 11.949], [6.629, 0.728, 11.429], [2.651, 10.166, 12.135], [0.472, 7.698, 10.46], [4.457, 6.346, 7.473], [9.485, 4.48, 15.917], [2.708, 5.447, 11.171], [7.862, 9.688, 6.573], [9.864, 2.401, 6.317], [10.023, 3.084, 10.648], [4.021, 10.445, 8.513], [7.293, 3.114, 5.906], [2.915, 6.08, 5.38], [1.015, 3.127, 9.983], [3.371, 5.82, 8.536], [4.822, 3.277, 6.824], [7.117, 3.914, 8.934], [7.981, 0.413, 12.303], [1.555, 5.878, 6.27], [9.05, 4.26, 11.248], [3.652, 4.265, 8.953], [3.831, 10.454, 5.393], [1.917, 5.953, 7.851], [3.85, 1.557, 8.603], [6.113, 4.17, 6.352], [1.386, 0.539, 11.4], [6.24, 2.241, 11.607], [10.238, 7.662, 13.176], [5.345, 10.418, 12.076], [1.891, 1.73, 6.246], [5.171, 9.845, 7.532], [1.59, 4.531, 10.471], [8.015, 0.734, 7.062], [0.844, 2.901, 6.75], [5.953, 7.407, 11.46], [9.223, 9.119, 5.896], [2.683, 10.059, 7.678], [0.941, 3.118, 8.364], [-0.038, 8.959, 9.59], [7.372, 9.13, 9.375], [2.395, 0.167, 6.191], [1.792, 6.406, 12.207], [7.069, 7.886, 12.514], [8.362, 2.306, 6.883], [0.751, 10.234, 10.168], [4.749, 7.971, 5.474], [0.517, 7.113, 6.012], [4.431, 6.442, 5.859], [8.895, 9.054, 9.951], [0.293, 8.938, 8.011], [1.861, 1.929, 10.697], [5.069, 9.499, 5.933], [2.263, 1.037, 18.967], [0.854, 2.668, 19.018], [0.863, 3.262, 15.824], [3.804, 9.79, 21.504], [4.921, 8.042, 21.793], [6.286, 1.039, 23.266], [7.746, 4.731, 19.428], [3.802, 6.295, 21.505], [4.919, 1.04, 21.79], [5.032, 7.629, 15.981], [10.424, 2.086, 17.319], [7.584, 9.784, 22.894], [3.804, 2.793, 21.503], [5.002, 9.582, 17.621], [9.054, 6.288, 21.505], [6.33, 2.785, 21.307], [8.728, 1.034, 23.316], [10.528, 6.752, 17.457], [9.018, 0.607, 16.509], [2.336, 9.789, 22.898], [6.451, 6.116, 19.221], [3.48, 4.542, 23.317], [7.799, 2.49, 16.967], [4.951, 4.583, 19.586], [8.728, 4.533, 23.315], [4.918, 4.543, 21.791], [8.733, 8.036, 23.322], [7.581, 2.784, 22.892], [6.257, 9.59, 19.262], [10.142, 9.785, 17.667], [5.23, 7.944, 19.734], [2.333, 2.791, 22.893], [6.672, 8.783, 16.433], [1.037, 4.541, 23.267], [9.055, 9.784, 21.504], [3.885, 0.848, 17.847], [9.198, 2.177, 14.903], [10.172, 8.036, 21.796], [10.168, 4.536, 21.792], [1.084, 9.779, 21.314], [7.584, 6.285, 22.894], [2.12, 7.769, 15.309], [0.888, 9.904, 19.19], [3.485, 8.043, 23.324], [3.948, 4.508, 17.583], [10.373, 8.056, 19.716], [2.093, 3.5, 17.513], [10.269, 1.089, 19.742], [6.332, 9.782, 21.31], [6.292, 8.036, 23.267], [6.198, 5.812, 15.458], [2.88, 6.219, 17.967], [6.287, 4.539, 23.265], [2.333, 6.291, 22.897], [4.191, 4.945, 15.713], [1.08, 2.784, 21.309], [0.408, 4.596, 19.515], [3.25, 8.219, 16.892], [6.331, 6.286, 21.309], [2.892, 10.2, 16.422], [1.081, 6.285, 21.311], [7.072, 4.069, 14.913], [9.8, 5.65, 11.531], [3.479, 1.042, 23.316], [9.053, 2.784, 21.501], [7.569, 10.277, 17.86], [1.042, 8.036, 23.272], [1.038, 1.041, 23.266], [7.332, 7.825, 18.3], [1.158, 6.466, 19.041], [5.963, 5.261, 17.45], [10.169, 1.035, 21.792], [9.213, 1.848, 12.9], [1.382, 4.981, 14.881], [3.242, 6.036, 14.054], [8.452, 3.668, 12.596], [7.422, 10.132, 15.276], [6.043, 4.238, 12.373], [7.769, 7.296, 15.565], [10.015, 10.023, 15.081], [9.259, 8.08, 18.097], [5.437, 5.959, 13.727], [2.24, 8.53, 18.643], [3.64, 4.687, 12.216], [5.216, 0.863, 19.54], [1.735, 1.873, 14.896], [1.56, 10.286, 14.511], [6.608, 2.976, 18.894], [8.452, 9.135, 13.498], [10.416, 6.497, 15.302], [4.729, 2.574, 17.52]]}, "notes_on_the_results": {"known_limit": "Where our DFT code holds a lanthanide's 4f shell in the core, it uses pslibrary's PAW files with an added f projector. That projector was set by agreement with VASP, so a repeat in VASP isn't wholly independent. "}, "run_times": ["melt and quench of 2 cells with the learned potential PET-MAD, 64 runs (163 atoms): 2,876 to 5,284 s each on 4 vCPUs (AMD EPYC, Intel Xeon).", "r²SCAN relaxation in our DFT code, 128 runs (163 atoms): 132 to 1,214 s each on 16 vCPUs (AMD EPYC, Intel Xeon).", "HSE06 single point in our DFT code, 4 runs (163 atoms): 536 to 1,090 s each on 16 vCPUs (AMD EPYC, Intel Xeon)."]}